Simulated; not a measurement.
{"formula": "RbCuZrS3", "space_group": "Cmcm", "property": "relaxed structure and ground state", "method": {"name": "r²SCAN0", "program": "dft", "in_general": "The crystal is relaxed with density functional theory in a plane-wave PAW code, using r²SCAN0, a hybrid of r²SCAN with a quarter of exact exchange, with spin. DFT starts from a learned potential's guess (PET-MAD or PET-OMat) where that lies near the starting structure, and from the starting structure too where the guess goes far. A few collinear magnetic orders are tried wherever a moment survives, and the relaxation keeps the starting symmetry unless such an order lowers it. All this is at 0 K, for perfectly ordered crystals, without zero-point energy, spin–orbit coupling, a Hubbard U or long-range dispersion forces. Here r²SCAN relaxes each crystal first and searches its magnetic orders. r²SCAN0 then relaxes it again on a coarser k-mesh, and its energy is corrected to the usual mesh by the change that r²SCAN shows between the two. In HSE06, where we tested it, that leaves an error of about 2 meV per atom in an insulator, and up to 20 in a metal. Where both functionals give a crystal no moments and a gap of over 0.15 eV, and r²SCAN shows that the coarser mesh displaces its structure, that is corrected in the same way.", "caveats": ["r²SCAN0 is meant for wide gaps. In our tests, those that it put under 5 eV were 0.8 eV too wide on average."]}, "values": {"volume_Å3_per_atom": 22.64, "density_g_per_cm3": 4.11, "formation_energy_eV_per_atom": -1.584, "band_gap_eV": 2.41, "least_direct_gap_eV": 2.41, "magnetic_order": "none"}, "structure": {"cell": {"a": 3.765, "b": 14.699, "c": 9.819}, "sites": [["Rb", "4c", 0, 0.2573, 0.25], ["Cu", "4c", 0, 0.5355, 0.25], ["Zr", "4a", 0, 0, 0], ["S", "4c", 0, 0.942, 0.25], ["S", "8f", 0, 0.3843, 0.5504]], "relaxed_in": "r²SCAN0", "starting_structure": "a calculated one from the Alexandria database", "before_relaxation": {"space_group": "Cmcm", "cell": {"a": 3.785, "b": 14.941, "c": 9.861}, "sites": [["Rb", "4c", 0, 0.2562, 0.25], ["Cu", "4c", 0, 0.5328, 0.25], ["Zr", "4a", 0, 0, 0], ["S", "4c", 0, 0.94, 0.25], ["S", "8f", 0, 0.385, 0.5535]]}}, "notes_on_the_results": {"notes": ["Relaxed RbCuZrS₃: space group Cmcm, 12 atoms in the primitive cell, 22.64 Å³ per atom, 4.11 g/cm³", "Neighbours: Rb has 8 S (2 at 3.30, 4 at 3.42 and 2 at 3.49 Å). Cu has 4 S (2 at 2.29 and 2 at 2.33 Å) and 4 Zr at 3.14 Å [CuS₄ tetrahedron, angles 108 to 118°]. Zr has 6 S (4 at 2.58 and 2 at 2.60 Å) and 4 Cu at 3.14 Å [ZrS₆ octahedron, angles 87 to 93°]. S1 has 2 Cu at 2.33 Å (108° apart), 2 Zr at 2.60 Å and 2 Rb at 3.30 Å. S2 has 1 Cu at 2.29 Å, 2 Zr at 2.58 Å and 3 Rb (2 at 3.42 and 1 at 3.49 Å). The shortest Rb–Cu distance is 3.76 Å, Rb–Rb 3.76 Å, Cu–Cu 3.76 Å and Zr–Zr 3.76 Å.", "Formation energy: −1.584 eV per atom, from bcc Rb (space group Im-3m), fcc Cu (space group Fm-3m), ω-Zr (space group P6/mmm; r²SCAN0 puts this form 18 meV per atom lower than hcp Zr) and orthorhombic S₈ (space group Fddd).", "Magnetism: no moments. No lower state with moments came from a search in r²SCAN, or from a start with high spins in r²SCAN0.", "r²SCAN had relaxed the crystal to 22.74 Å³ per atom.", "Band gap (r²SCAN0): 2.41 eV, direct, at Γ. On this structure r²SCAN's gap is 0.88 eV, and direct. r²SCAN0 is meant for wide gaps. In our tests, those that it put under 5 eV were 0.8 eV too wide on average."]}, "run_times": {"this_calculation": ["The learned potential PET-MAD, first guess at the structure, which DFT may not use (12 atoms): 14 s on 4 vCPUs (Intel Xeon).", "r²SCAN single point, 5 runs (12 atoms): from 6 s (48 k-points) to 14 s (48 k-points, spin-polarised) on 4 vCPUs, summing to 49 s.", "r²SCAN relaxation (12 atoms, 80 k-points, 5 steps): 17 s on 4 vCPUs (Intel Xeon 6975P-C).", "r²SCAN0 single point, 3 runs (12 atoms): from 21 s (48 k-points) to 40 s (48 k-points, spin-polarised) on 16 vCPUs, summing to 98 s.", "r²SCAN0 single point, 2 runs (12 atoms, 48 k-points): 60 s and 1.7 min (spin-polarised) on 16 vCPUs (AMD EPYC).", "PBEsol+U single point (12 atoms, 10 k-points, spin-polarised): 10 s on 4 vCPUs (Intel Xeon Platinum 8259CL).", "r²SCAN0 relaxation (12 atoms, 48 k-points, 4 steps): 42 s on 16 vCPUs (AMD EPYC).", "r²SCAN single point with band energies (12 atoms, 120 k-points, bands at 118 k-points): 11 s on 16 vCPUs (Intel Xeon).", "r²SCAN single point with band energies (12 atoms, 120 k-points, bands at 4 k-points): 7 s on 4 vCPUs (AMD EPYC).", "r²SCAN0 single point with band energies (12 atoms, 81 k-points, bands at 3 k-points): 36 s on 16 vCPUs (AMD EPYC).", "Together these used 1.7 vCPU-hours."]}}